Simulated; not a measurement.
{"formula": "C9H6N3O7Tb", "space_group": "P-1", "property": "band gap under pressure", "method": {"name": "r²SCAN+rVV10, from cells of slightly less and more volume with the shape and atoms relaxed, at 0 K", "program": "our DFT code", "known_error": "In our tests of r²SCAN on nine mostly stiff crystals without moments, the gap's dE/d ln V was on average 1.0 eV from the measured one and its dE/dP 7 meV per GPa, though a soft crystal's error per GPa can be many times that; none of those tests used our PAW files with 4f in the core."}, "notes": ["Its molecules, chains or layers are only weakly bound to one another, so the modulus, and any slope per GPa, is rough.", "With 4f held in the core, the band edges are those of the other electrons, and the real crystal may have a 4f level between them.", "The remaining notes are on the crystal's structure and ground state.", "Tb is calculated as trivalent, with its 4f electrons held in the core, so their moment and levels are left out. Its PAW file is pslibrary's, regenerated with an added f projector that was set by agreement with VASP.", "Tb's filled 4f level can really lie above the anions' bands, and narrow the gap greatly.", "The gap in r²SCAN+rVV10 is usually too narrow, unless a real 4f level lies inside it."], "values": {"gap_slope_with_pressure_meV_per_GPa": 57.8, "gap_slope_with_log_volume_eV": -1.4, "least_direct_gap_slope_with_log_volume_eV": -1.04, "hydrostatic_bulk_modulus_GPa": 24.3}, "structure": {"cell": {"a": 7.009, "b": 7.76, "c": 10.14, "alpha": 92.12, "beta": 101.21, "gamma": 102.65}, "sites": [["Tb", "2i", 0.2145, 0.2069, 0.0776], ["C", "2i", 0.0549, 0.88, 0.2362], ["C", "2i", 0.0913, 0.5503, 0.9733], ["C", "2i", 0.1511, 0.752, 0.4905], ["C", "2i", 0.167, 0.0034, 0.35], ["C", "2i", 0.2112, 0.9411, 0.4773], ["C", "2i", 0.3051, 0.063, 0.588], ["C", "2i", 0.3125, 0.2901, 0.4347], ["C", "2i", 0.353, 0.2406, 0.5667], ["C", "2i", 0.4985, 0.0482, 0.9347], ["O", "2i", 0.008, 0.9407, 0.1193], ["O", "2i", 0.0716, 0.6833, 0.9107], ["O", "2i", 0.1841, 0.6807, 0.5989], ["O", "2i", 0.2459, 0.4896, 0.9978], ["O", "2i", 0.4058, 0.1694, 0.9209], ["O", "2i", 0.4119, 0.0043, 0.1488], ["O", "2i", 0.4719, 0.6094, 0.8071], ["N", "2i", -0.0003, 0.7109, 0.2504], ["N", "2i", 0.052, 0.6542, 0.3745], ["N", "2i", 0.2225, 0.1758, 0.3282], ["H", "2i", -0.0139, 0.523, 0.3805], ["H", "2i", 0.339, 0.0183, 0.6877], ["H", "2i", 0.3536, 0.4279, 0.4136], ["H", "2i", 0.3783, 0.6591, 0.7439], ["H", "2i", 0.3953, 0.5547, 0.8726], ["H", "2i", 0.4194, 0.3396, 0.651]], "relaxed_in": "r²SCAN+rVV10", "starting_structure": "a measured one from the Crystallography Open Database"}, "ground_state": {"method": "r²SCAN+rVV10", "program": "our DFT code", "energy_above_hull_meV_per_atom": 175, "band_gap_eV": 2.39, "magnetic_order_without_4f_moments": "none"}, "notes_on_the_results": {"notes": ["With 2% less and more volume (steps of 0.02 in ln V), and the shape and atoms relaxed, the pressure changes by +0.53 and −0.44 GPa, which is a bulk modulus of 24.3 GPa. Each 1% of volume changes a by 0.41%, b by 0.19% and c by 0.44%, and the angles too.", "The r²SCAN+rVV10 gap changes by +29 meV when squeezed and by −27 meV when stretched, so dE/d ln V is −1.40 eV and dE/dP is 57.8 meV per GPa.", "The least direct gap changes by +23 meV when squeezed and by −19 meV when stretched, so its dE/d ln V is −1.04 eV and its dE/dP is 42.9 meV per GPa."]}, "run_times": {"this_property": ["Our DFT code, r²SCAN+rVV10 relaxation in a fixed cell, 11 runs (52 atoms, 80 k-points): from 60 s (1 step) to 3.1 min (8 steps) on 16 vCPUs (Intel Xeon), summing to 20 min.", "Our DFT code, r²SCAN+rVV10 single point with band energies, 3 runs (52 atoms, 24 k-points): from 19 s (bands at 49 k-points) to 24 s (bands at 36 k-points) on 16 vCPUs (Intel Xeon), summing to 66 s.", "Together these used 5.7 vCPU-hours."]}}